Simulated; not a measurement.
{"formula": "CaVSi4O10", "space_group": "P4/ncc", "property": "band gap", "method": {"name": "HSE06, without phonons or spin–orbit coupling", "program": "dft", "known_error": "In our tests on seven magnetic oxides of Ti or V, HSE06's gap was 0.9 to 2.2 eV wider than the measured one."}, "notes": ["Excitations within a partly filled d shell can absorb light far below this gap.", "The remaining notes are on the crystal's structure and ground state.", "r²SCAN+U can choose the wrong magnetic order, or give one to a crystal that really has none."], "caution": "The crystal's structure or ground state is in some doubt; see the notes after the results.", "values": {"band_gap_eV": 3.28, "gap_type": "direct", "valence_top_at": "Γ", "conduction_bottom_at": "Γ", "least_direct_gap_eV": 3.28, "sizes_of_the_largest_moments_within_atomic_spheres_μB": {"V": 2.1}}, "structure": {"origin_choice": 2, "cell": {"a": 7.425, "c": 15.172}, "sites": [["Ca", "4b", 0.75, 0.25, 0], ["V", "4c", 0.25, 0.25, 0.0744], ["Si", "16g", 0.0019, 0.0804, 0.3522], ["O", "8f", 0.5448, 0.4552, 0.25], ["O", "16g", 0.0021, 0.2029, 0.8721], ["O", "16g", 0.0029, 0.645, 0.4182]], "relaxed_in": "r²SCAN+U (U = 1 eV on V)", "starting_structure": "a calculated one from the Materials Project"}, "ground_state": {"method": "r²SCAN+U", "program": "dft", "energy_above_hull_meV_per_atom": 66, "band_gap_eV": 2.06, "magnetic_order": "antiferromagnetic"}, "notes_on_the_results": {"notes": ["The remaining notes are on the crystal's structure and ground state.", "A distortion to a lower symmetry strains the crystal by up to 0.2% and shifts atoms by up to 0.07 Å, which is averaged out in the structure that is given."]}, "run_times": {"this_property": ["HSE06 single point with band energies (64 atoms, 8 k-points, bands at 4 k-points, spin-polarised): 2.7 min on 32 vCPUs (Intel Xeon)."]}}